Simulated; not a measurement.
{"formula": "CdZnSe2", "space_group": "Cm", "property": "piezoelectric response", "method": {"name": "r²SCAN+rVV10, from the Berry phases and stresses of strained cells, the Born charges and the vibrations at Γ, at 0 K, with the response to a field in r²SCAN", "program": "dft", "known_error": "In our tests of r²SCAN on three crystals like wurtzite, d₃₃ was 2 to 20% from the measured one, and a soft crystal's coefficients, or those whose electrons' and atoms' parts largely cancel, can be much further off."}, "notes": ["The coefficients are the independent ones of one domain, in Voigt's notation, with x along a and y in the plane of a and b. e is for a held strain, and d for a free crystal.", "The remaining notes are on the crystal's structure and ground state.", "The gap in r²SCAN+rVV10 is typically 20 to 30% too narrow, by our tests."], "caution": "Some of these results are doubtful; see the notes after them.", "values": {"largest_longitudinal_e_C_per_m2": 0.19, "largest_longitudinal_d_pC_per_N": 3.2, "largest_shear_d_pC_per_N": 5.9, "size_of_hydrostatic_d_pC_per_N": 0.2, "largest_longitudinal_g_mV_m_per_N": 37.4, "largest_thickness_coupling_k2_percent": 0.4, "largest_shear_thickness_coupling_k2_percent": 1.1, "largest_clamped_film_e31f_C_per_m2": 0.18, "largest_harvesting_figure_GPa": 0.4, "e_C_per_m2": {"e11": 0.18, "e12": -0.06, "e13": -0.1, "e15": 0.06, "e24": -0.15, "e26": -0.06, "e31": 0.04, "e32": -0.13, "e33": 0.06, "e35": -0.1}, "d_pC_per_N": {"d11": 3.1, "d12": -0.9, "d13": -2.0, "d15": 1.9, "d24": -5.7, "d26": -1.7, "d31": 0.8, "d32": -2.0, "d33": 1.0, "d35": -3.7}, "elastic_constants_GPa": {"C11": 98.9, "C12": 37.0, "C13": 46.0, "C22": 92.1, "C23": 49.1, "C33": 90.1, "C44": 25.3, "C55": 22.0, "C66": 15.0, "C15": 2.6, "C25": 6.5, "C35": -9.6, "C46": 6.7}}, "structure": {"cell": {"a": 13.726, "b": 4.123, "c": 7.23, "beta": 99.62}, "sites": [["Cd", "2a", 0, 0, 0], ["Cd", "2a", 0.2438, 0, 0.7335], ["Zn", "2a", 0.4926, 0, 0.484], ["Zn", "2a", 0.7485, 0, 0.2447], ["Se", "2a", 0.1949, 0, 0.0709], ["Se", "2a", 0.4381, 0, 0.7878], ["Se", "2a", 0.6731, 0, 0.5285], ["Se", "2a", 0.9295, 0, 0.3179]], "relaxed_in": "r²SCAN+rVV10", "starting_structure": "a calculated one from the Alexandria database"}, "ground_state": {"method": "r²SCAN+rVV10", "program": "dft", "energy_above_hull_meV_per_atom": 10, "magnetic_order": "none"}, "notes_on_the_results": {"notes": ["The longitudinal e is largest in size along (x, y, z) = (0.99, 0.00, 0.14), at +0.19 C/m². Of that, −0.76 comes from the electrons with the atoms held, and +0.95 from the atoms' shifts.", "A plate's most nearly longitudinal thickness vibration has a coupling k² of up to 0.4%, with the plate's normal along (x, y, z) = (0.99, 0.00, 0.14). Along it, the static permittivity with the cell held is 9.7, and the stiffness against stretching is 100 GPa. A shear thickness vibration's k² is up to 1.1%, with the normal along b. Its motion is along (x, y, z) = (0.44, 0.00, 0.90), with an e of 0.17 C/m² in size and a stiffness at zero field of 28.6 GPa. The static permittivity along that normal is 9.8.", "In a film that its substrate holds in the plane, the transverse coefficient e₃₁,f, which is the charge on its faces for a stretch in the plane, is up to 0.18 C/m² in size, with the film's normal along (x, y, z) = (−0.49, 0.00, 0.87). With that normal, e₃₁,f is −0.18 C/m² for a stretch along (x, y, z) = (0.87, 0.00, 0.49), against −0.15 for one across that. Of the −0.18, +0.70 comes from the electrons with the atoms held, and −0.88 from the atoms' shifts, to which the vibration at 182 cm⁻¹ (68% Se, 21% Cd and 11% Zn, by kinetic energy) gives −0.48. The harvesting figure e₃₁,f²/ε is up to 0.4 GPa, with the normal along (x, y, z) = (−0.49, 0.00, 0.87), where the film's relative permittivity is 9.8.", "In size, the largest longitudinal d is 3.2 pC/N, along (x, y, z) = (0.99, 0.00, 0.13). The largest voltage coefficient g of a plate with electrodes on its faces, which is d over the free crystal's permittivity, both along its normal, is 37.4 mV m/N, along (x, y, z) = (0.99, 0.00, 0.13). The largest shear coefficient of any cut is 5.9 pC/N in size, with the field along b, and the shear in a plane that contains the field. The hydrostatic coefficient, which is the polarisation that an equal pressure on all sides gives, is 0.2 pC/N in size.", "The electrons' and the atoms' parts largely cancel, so e and the figures that follow from it are rough.", "The remaining notes are on the crystal's structure and ground state.", "Another structure of this formula, one built by analogy in space group I-42d, lies 5 meV per atom below the crystal."]}, "run_times": {"this_property": ["r²SCAN+rVV10 finite-difference Γ-point phonons with their ground state (8 atoms, 128 k-points): 2.1 min on 16 vCPUs (AMD EPYC).", "r²SCAN DFPT permittivity and Born charges with their ground state (8 atoms, 128 k-points, 363-point k-mesh for the density and further k-points of its own for the field's response): 1.7 min on 16 vCPUs (AMD EPYC).", "r²SCAN+rVV10 single point with Berry-phase polarisation, 9 runs (8 atoms, 320 k-points): 40 to 75 s each on 16 vCPUs, summing to 8.3 min.", "Together these used 3.2 vCPU-hours."]}}